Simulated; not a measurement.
{"formula": "C14H16CuN6S2", "space_group": "Cmc2_1", "property": "band gap and magnetic moments under pressure", "method": {"name": "r²SCAN+rVV10, from cells of slightly less and more volume with the shape and atoms relaxed, at 0 K", "program": "dft", "known_error": "In our tests of r²SCAN on nine mostly stiff crystals without moments, the gap's dE/d ln V was on average 1.0 eV from the measured one and its dE/dP 7 meV per GPa, though a soft crystal's error per GPa can be many times that, and those tests say nothing of a magnet's slopes."}, "notes": ["Its molecules, chains or layers are only weakly bound to one another, so the modulus, and any slope per GPa, is rough.", "The remaining notes are on the crystal's structure and ground state.", "Without a U, the gap in r²SCAN+rVV10 of a compound with moments on an open d shell can be several times too narrow.", "r²SCAN+rVV10 can choose the wrong magnetic order, or give one to a crystal that really has none."], "caution": "Some of these results are doubtful; see the notes after them.", "structure": {"cell": {"a": 17.821, "b": 14.154, "c": 6.515}, "sites": [["Cu", "4a", 0, 0.1286, 0.0018], ["C", "4a", 0, 0.0816, 0.4944], ["C", "4a", 0, 0.3297, 0.8147], ["C", "8b", 0.12, 0.3597, 0.2045], ["C", "8b", 0.1449, 0.1603, 0.8036], ["C", "8b", 0.157, 0.0864, 0.1169], ["C", "8b", 0.2211, 0.1578, 0.7696], ["C", "8b", 0.2337, 0.083, 0.0989], ["C", "8b", 0.2314, 0.3826, 0.419], ["N", "4a", 0, -0.006, 0.0701], ["N", "4a", 0, 0.258, 0.9049], ["N", "8b", 0.1121, 0.1244, 0.9722], ["N", "8b", 0.1571, 0.3905, 0.3899], ["H", "8b", 0.0605, 0.3737, 0.2212], ["H", "8b", 0.1078, 0.1917, 0.6909], ["H", "8b", 0.1275, 0.2842, 0.1771], ["H", "8b", 0.1238, 0.413, 0.5064], ["H", "8b", 0.1289, 0.0577, 0.2508], ["H", "8b", 0.1404, 0.3988, 0.0702], ["H", "8b", 0.2329, 0.4482, 0.7204], ["H", "8b", 0.2432, 0.1868, 0.6283], ["S", "4a", 0, 0.186, 0.3944], ["S", "4a", 0, 0.4294, 0.6918]], "relaxed_in": "r²SCAN+rVV10", "starting_structure": "a measured one from the Crystallography Open Database"}, "values": {"gap_slope_with_pressure_meV_per_GPa": -150, "gap_slope_with_log_volume_eV": 1.84, "least_direct_gap_slope_with_log_volume_eV": 1.84, "log_moment_slope_with_log_volume": null, "hydrostatic_bulk_modulus_GPa": 12.3}, "ground_state": {"method": "r²SCAN+rVV10", "program": "dft", "energy_above_hull_meV_per_atom": 197, "band_gap_eV": 1.4, "magnetic_order": "ferromagnetic", "kind_of_order_is_decided_in_this_method": false}, "notes_on_the_results": {"notes": ["With 2% less and more volume (steps of 0.02 in ln V), and the shape and atoms relaxed, in the same magnetic order, the pressure changes by +0.26 and −0.23 GPa, which is a bulk modulus of 12.3 GPa. Each 1% of volume changes a by 0.10%, b by 0.42% and c by 0.48%.", "The r²SCAN+rVV10 gap changes by −38 meV when squeezed and by +36 meV when stretched, so dE/d ln V is 1.84 eV and dE/dP is −149.8 meV per GPa.", "The gap stays direct, so the least direct gap has nearly the same slope.", "The moments are too weak for a slope, at 0.031 μB per atom. From the squeezed cell to the stretched one, the integral of the spin density's size is 0.031, 0.031 and 0.031 μB per atom.", "Its elastic constants didn't settle whether the structure is mechanically stable, and these results are for it with its symmetry kept.", "The remaining notes are on the crystal's structure and ground state.", "The magnetic order is undecided, since the lowest states are too close to rank with confidence."]}, "run_times": {"this_property": ["r²SCAN+rVV10 relaxation in a fixed cell, 6 runs (78 atoms, 54 k-points, spin-polarised): from 62 s (1 step) to 4.0 min (3 steps) on 16 vCPUs, summing to 17 min.", "r²SCAN+rVV10 single point with band energies, 3 runs (78 atoms, 54 k-points, bands at 20 k-points, spin-polarised): 58 s to 3.3 min each on 16 vCPUs, summing to 5.3 min.", "Together these used 5.9 vCPU-hours."]}}